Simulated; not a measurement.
{"material": "amorphous Lu₀.₆Hf₀.₄O₁.₂₄N₀.₃₁ on Ge₇Sn", "family": "amorphous insulators on silicon, germanium and other cubic channels", "design": {"channel": "Ge7Sn", "host": "Lu", "guest": "Hf", "share": 0.4, "nitrogen": 0.2}, "what": "one cell of amorphous Lu₀.₆Hf₀.₄O₁.₂₄N₀.₃₁", "formula": "Hf16Lu24N12O50", "method": "Quenched from the melt with the learned potential PET-MAD, which also gave the vibrations, and relaxed with its cell in r²SCAN (our DFT code). The gap with vibrations is from one snapshot, so its difference from the gap at rest is noisy. A gap is at Γ. It passes over one filled level for every 20 anions, and up to as many empty ones that are spread over fewer than ten atoms. The optical permittivity is from r²SCAN in VASP.", "check_against_measurements": {"summary": "This method failed its check, against internal photoemission from one group on 12 channels and photoemission from seven groups on silicon. Between channels, a change in the insulator's conduction edge over the channel's valence edge was 0.68 eV off (root mean square), where 0.5 was allowed and predicting no change gives 0.70. A change of insulator was 0.69 eV off for electrons, against 0.64, and 0.87 for holes, against 0.92. Without silica, both were about twice as far off as predicting no change. Against internal photoemission, the conduction edges of insulators other than silica lay 0.5 eV too low on silicon, on average, and 0.5 eV too high on germanium. Barriers for holes were 0.7 eV too high on average, and Al₂O₃'s and HfO₂'s on silicon 0.9 to 2.3 eV too high. Nine of the alloy channels weren't compared, SiGe among them. The channel's gap, which the barrier for electrons subtracts, is unchecked, as are the density, the permittivity and the bonds.", "properties": {}}, "caveats": ["By our own rule, a cell is partly crystallised if its cations' strongest Bragg peak is over half a perfect crystal's. Glassy ones have 0.15 to 0.4 of it, and some lie between.", "The hybrid's gaps of these glasses can miss those of real films by about 2 eV either way. Silica's is 9.9 eV against a measured 8.9 (Afanas'ev and Stesmans, 2000)."], "quench_ps": 13.8, "partly_crystallised": false, "density_g_cm3": 9.088, "optical_permittivity_zz": 4.146, "gap_ev": {"r2scan": 3.157, "hse06": 4.025, "dielectric_dependent_pbe0": 4.681, "dielectric_dependent_pbe0_with_vibrations": 4.522}, "cations": {"Hf": {"anions_around": 5.438, "median_bond_angstrom": 2.089}, "Lu": {"anions_around": 5.958, "median_bond_angstrom": 2.245}}, "largest_force_left_ev_angstrom": 0.034, "structure_from_learned_potential": {"lattice_angstrom": [[11.374, 0.0, 0.0], [0.0, 11.374, 0.0], [0.0, 0.0, 11.374]], "sites_fractional": [["Hf", 0.7645, 0.1066, 0.3575], ["O", 0.7221, 0.1421, 0.1832], ["Lu", 0.3713, 0.033, 0.5467], ["Lu", 0.7512, 0.5146, 0.7091], ["Lu", 0.2828, 0.5598, 0.8902], ["O", 0.0289, 0.8247, 0.7485], ["O", 0.2706, 0.2926, 0.7571], ["Lu", 0.0745, 0.9112, 0.4239], ["O", 0.8266, 0.8516, 0.8678], ["O", 0.2159, 0.8279, 0.0315], ["N", 0.7336, 0.9076, 0.0877], ["Hf", 0.393, 0.8157, 0.044], ["O", 0.0295, 0.2242, 0.5709], ["N", 0.2955, 0.4411, 0.0408], ["O", 0.5101, 0.3439, 0.9143], ["Lu", 0.5999, 0.2953, 0.232], ["Lu", 0.3813, 0.2687, 0.0335], ["Lu", 0.3824, 0.7389, 0.3915], ["Hf", 0.0499, 0.6413, 0.7508], ["Hf", 0.8535, 0.8549, 0.6858], ["O", 0.5038, 0.1292, 0.6519], ["Lu", 0.2067, 0.8817, 0.7142], ["O", 0.9863, 0.7884, 0.1408], ["O", 0.7378, 0.6006, 0.5275], ["Lu", 0.9436, 0.6067, 0.0853], ["O", 0.4873, 0.7293, 0.5457], ["N", 0.6571, 0.3324, 0.7016], ["O", 0.0503, 0.2417, 0.7965], ["Lu", 0.3884, 0.5396, 0.1769], ["Hf", 0.6137, 0.2271, 0.5566], ["N", 0.6331, 0.104, 0.9304], ["Lu", 0.5156, 0.7511, 0.7244], ["Lu", 0.6523, 0.7699, 0.4619], ["Hf", 0.6769, 0.2782, 0.8684], ["O", 0.5534, 0.6868, 0.3192], ["Lu", 0.94, 0.3727, 0.8968], ["O", 0.7516, 0.6554, 0.0759], ["Hf", 0.8926, 0.2042, 0.6831], ["Hf", 0.1428, 0.392, 0.1206], ["O", 0.453, 0.9426, 0.1476], ["Hf", 0.9026, 0.6425, 0.4933], ["O", 0.7846, 0.1652, 0.5371], ["N", 0.8414, 0.2177, 0.8631], ["Hf", 0.9087, 0.3781, 0.2716], ["O", 0.7187, 0.9348, 0.3565], ["O", 0.9394, 0.9786, 0.2933], ["N", 0.9599, 0.4086, 0.0944], ["O", 0.3643, 0.129, 0.9041], ["Lu", 0.442, 0.3586, 0.73], ["Lu", 0.8235, 0.0407, 0.9181], ["O", 0.9558, 0.5137, 0.3785], ["O", 0.4834, 0.3613, 0.5424], ["N", 0.1286, 0.5764, 0.1788], ["O", 0.7485, 0.4417, 0.9045], ["O", 0.9084, 0.4027, 0.7036], ["Lu", 0.6825, 0.5807, 0.2411], ["O", 0.9756, 0.0154, 0.0221], ["O", 0.4011, 0.9342, 0.3978], ["O", 0.2082, 0.3805, 0.5013], ["Lu", 0.0453, 0.859, 0.9458], ["Hf", 0.1597, 0.7436, 0.196], ["O", 0.3352, 0.5412, 0.3726], ["N", 0.5278, 0.8567, 0.9192], ["O", 0.88, 0.6627, 0.687], ["O", 0.1667, 0.0532, 0.2931], ["O", 0.936, 0.2057, 0.3128], ["O", 0.1299, 0.3498, 0.2906], ["O", 0.424, 0.6451, 0.0028], ["Lu", 0.3632, 0.0626, 0.2703], ["O", 0.0651, 0.5797, 0.5765], ["Hf", 0.8322, 0.8571, 0.229], ["Hf", 0.6045, 0.0357, 0.0925], ["O", 0.4353, 0.5358, 0.7841], ["Hf", 0.1878, 0.1631, 0.8762], ["N", 0.1579, 0.7498, 0.3757], ["Hf", 0.6948, 0.7834, 0.9585], ["O", 0.342, 0.7319, 0.2006], ["O", 0.1604, 0.9928, 0.8504], ["O", 0.9971, 0.6654, 0.9241], ["Lu", 0.115, 0.3706, 0.6676], ["O", 0.1115, 0.4866, 0.8228], ["O", 0.924, 0.8233, 0.5178], ["Lu", 0.1283, 0.2103, 0.4186], ["O", 0.1873, 0.9839, 0.5566], ["O", 0.3939, 0.9124, 0.6995], ["O", 0.3221, 0.1828, 0.4259], ["N", 0.6019, 0.1798, 0.3853], ["Lu", 0.1442, 0.5424, 0.393], ["O", 0.6519, 0.6519, 0.826], ["N", 0.1715, 0.2166, 0.0493], ["Hf", 0.365, 0.365, 0.4186], ["O", 0.6805, 0.8377, 0.6483], ["O", 0.8766, 0.0282, 0.7221], ["Lu", 0.4921, 0.0284, 0.8213], ["O", 0.2203, 0.7023, 0.7765], ["O", 0.4134, 0.3543, 0.2523], ["N", 0.7422, 0.4069, 0.2879], ["Lu", 0.5683, 0.5247, 0.9451], ["O", 0.4808, 0.1628, 0.1484], ["O", 0.812, 0.709, 0.3295], ["Lu", 0.0353, 0.1079, 0.1682], ["O", 0.5626, 0.4841, 0.1291]]}, "structure_after_r2scan": {"lattice_angstrom": [[11.354, 0.149, 0.013], [0.149, 11.354, 0.349], [0.013, 0.349, 11.384]], "sites_fractional": [["Hf", 0.755, 0.1062, 0.3529], ["O", 0.713, 0.1446, 0.1785], ["Lu", 0.3932, 0.995, 0.5262], ["Lu", 0.7577, 0.525, 0.7173], ["Lu", 0.2884, 0.5392, 0.8678], ["O", 0.0268, 0.8273, 0.7434], ["O", 0.2992, 0.396, 0.7519], ["Lu", 0.0807, 0.9026, 0.4201], ["O", 0.8337, 0.8574, 0.8676], ["O", 0.2102, 0.8221, 0.0311], ["N", 0.741, 0.9173, 0.0817], ["Hf", 0.3871, 0.8109, 0.0375], ["O", 0.0287, 0.2244, 0.5979], ["N", 0.2863, 0.4321, 0.0346], ["O", 0.5146, 0.3658, 0.9012], ["Lu", 0.5907, 0.2987, 0.2252], ["Lu", 0.3766, 0.2685, 0.0015], ["Lu", 0.3791, 0.7366, 0.3852], ["Hf", 0.0494, 0.6429, 0.7507], ["Hf", 0.8555, 0.8656, 0.6824], ["O", 0.5098, 0.1049, 0.6378], ["Lu", 0.2076, 0.8796, 0.7111], ["O", 0.984, 0.7788, 0.1367], ["O", 0.7348, 0.6034, 0.5356], ["Lu", 0.9457, 0.5974, 0.0882], ["O", 0.4769, 0.7934, 0.5378], ["N", 0.6722, 0.3204, 0.6944], ["O", 0.0891, 0.2548, 0.8392], ["Lu", 0.3745, 0.5311, 0.1684], ["Hf", 0.6088, 0.2197, 0.5514], ["N", 0.626, 0.1084, 0.9239], ["Lu", 0.5254, 0.763, 0.7294], ["Lu", 0.6532, 0.7792, 0.461], ["Hf", 0.6794, 0.2792, 0.8682], ["O", 0.5552, 0.6868, 0.3356], ["Lu", 0.9449, 0.3708, 0.9033], ["O", 0.752, 0.6576, 0.0876], ["Hf", 0.8704, 0.2187, 0.6743], ["Hf", 0.148, 0.3752, 0.1356], ["O", 0.4369, 0.9541, 0.1208], ["Hf", 0.9018, 0.6417, 0.4969], ["O", 0.7804, 0.1647, 0.5279], ["N", 0.8477, 0.2195, 0.8603], ["Hf", 0.9095, 0.3718, 0.2859], ["O", 0.7174, 0.9325, 0.3501], ["O", 0.9437, 0.9642, 0.283], ["N", 0.9674, 0.3952, 0.1031], ["O", 0.3349, 0.1346, 0.8845], ["Lu", 0.4725, 0.4079, 0.709], ["Lu", 0.8249, 0.0416, 0.9191], ["O", 0.9511, 0.5077, 0.3883], ["O", 0.4924, 0.3637, 0.5299], ["N", 0.135, 0.5634, 0.1883], ["O", 0.7499, 0.4403, 0.9068], ["O", 0.9121, 0.4052, 0.7069], ["Lu", 0.679, 0.5786, 0.2534], ["O", 0.0004, 0.0348, 0.0114], ["O", 0.3751, 0.9296, 0.3587], ["O", 0.2096, 0.3642, 0.511], ["Lu", 0.0385, 0.852, 0.9435], ["Hf", 0.1581, 0.7332, 0.1945], ["O", 0.3343, 0.5322, 0.3761], ["N", 0.533, 0.8549, 0.9167], ["O", 0.8805, 0.6655, 0.6869], ["O", 0.1508, 0.0551, 0.3119], ["O", 0.9211, 0.1955, 0.3235], ["O", 0.12, 0.3326, 0.3083], ["O", 0.414, 0.6394, 0.9922], ["Lu", 0.3362, 0.0807, 0.2464], ["O", 0.0662, 0.5743, 0.5809], ["Hf", 0.8332, 0.852, 0.2262], ["Hf", 0.5971, 0.0383, 0.0889], ["O", 0.4769, 0.5764, 0.7644], ["Hf", 0.1589, 0.123, 0.9292], ["N", 0.1589, 0.7396, 0.3723], ["Hf", 0.7012, 0.7878, 0.9612], ["O", 0.346, 0.725, 0.1956], ["O", 0.1598, 0.9718, 0.8515], ["O", 0.9935, 0.6651, 0.9261], ["Lu", 0.1199, 0.3747, 0.6808], ["O", 0.0977, 0.489, 0.8319], ["O", 0.9235, 0.8244, 0.515], ["Lu", 0.1357, 0.1909, 0.449], ["O", 0.1951, 0.9805, 0.5472], ["O", 0.3904, 0.9111, 0.7134], ["O", 0.3264, 0.17, 0.4251], ["N", 0.5924, 0.1765, 0.383], ["Lu", 0.1425, 0.5307, 0.4009], ["O", 0.6746, 0.6632, 0.8376], ["N", 0.1946, 0.1901, 0.0939], ["Hf", 0.3626, 0.3519, 0.4196], ["O", 0.6863, 0.8395, 0.6436], ["O", 0.8665, 0.0372, 0.7194], ["Lu", 0.479, 0.0355, 0.8177], ["O", 0.2197, 0.6942, 0.765], ["O", 0.4015, 0.3496, 0.2523], ["N", 0.7407, 0.3989, 0.289], ["Lu", 0.5787, 0.5354, 0.9518], ["O", 0.4787, 0.1746, 0.1324], ["O", 0.8107, 0.7054, 0.3344], ["Lu", 0.0247, 0.1112, 0.1852], ["O", 0.5594, 0.4911, 0.1373]]}, "run_times": ["r²SCAN and HSE06 on the channel's crystal in our DFT code (8 atoms): 55 s on 16 vCPUs (Intel Xeon).", "melt, quench and vibrations of the glass with PET-MAD, 6 runs (102 atoms): 1,607 to 2,399 s each on 4 vCPUs (AMD EPYC).", "r²SCAN relaxation of the glass in our DFT code, 6 runs (102 atoms): 269 to 1,054 s each on 16 vCPUs (AMD EPYC).", "levels of the glass in our DFT code, once with HSE06 and twice with dielectric-dependent PBE0, 6 runs (102 atoms): 591 to 1,248 s each on 16 vCPUs (AMD EPYC, Intel Xeon).", "melt and quench of the insulator on the channel with PET-MAD, 10 runs (235 atoms): 944 to 1,644 s each on 16 vCPUs (AMD EPYC).", "r²SCAN relaxation of the stack in our DFT code, 10 runs (235 atoms): 434 to 1,047 s each on 16 vCPUs (AMD EPYC, Intel Xeon)."]}